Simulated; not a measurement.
{"formula": "Co3Pt7", "space_group": "C2/m", "property": "magnetic ground state among collinear orders", "method": {"name": "r²SCAN", "program": "dft", "known_error": "On metals of V to Ni other than oxides and halides in our tests, it told rightly whether a magnet has a net moment or is an antiferromagnet in 82 of 96, made strong magnets' net moments 14% too large on average, and gave moments to 13 of 22 that have no magnetic order. Its competing phases and elements may have used any of our builds. Put on one zero, their energies agreed within 0.13 meV per atom in nine of ten, but about one magnetic run in fifty ended in another state."}, "notes": ["The moments are spins alone, and a site's is that within a sphere whose radius is about 0.4 of its atom's shortest bond.", "A label such as Co1 counts that element's sites, in the structure's order.", "The values with spin–orbit coupling rest on a further run, with no atom moved and the spins started along c. All the others leave it out.", "Moments that are too large can reverse the polarisation's sign, as they do in iron.", "r²SCAN puts the magnetic metals Cr, Fe and Co too low in energy beside many of their compounds, so one that has been made can seem unstable, most of all where that element is among its competing phases.", "In our tests r²SCAN made most magnetic metals' net moments too large, a few by over half. A weak moment can be several times too large, and even a large one may not be real."], "caution": "Some of these results are doubtful; see the notes after them.", "values": {"magnetic_order": "ferromagnetic", "kind_of_order_is_decided_in_this_method": true, "net_moment_μB_per_formula_unit": 8.68, "magnetisation_T": 0.71, "site_moments_μB": {"Co1": 2.27, "Co2": 2.26, "Pt1": 0.33, "Pt2": 0.33, "Pt3": 0.35, "Pt4": 0.31}, "spin_polarisation_at_fermi_level_percent": -20, "with_spin_orbit": {"sizes_of_spin_moments_μB": {"Co": 2.24, "Pt": 0.32}, "net_spin_moment_μB_per_formula_unit": 8.54}, "without_it_on_the_same_k_points": {"sizes_of_spin_moments_μB": {"Co": 2.26, "Pt": 0.33}, "net_spin_moment_μB_per_formula_unit": 8.69}, "list_of_orders": [{"order": "parallel spins", "energy_meV_per_magnetic_atom": 0}, {"order": "spins opposed in none of the Co2–Co2 pairs at 2.63 Å, half of the Co1–Co2 pairs at 3.88 Å and none at 3.92 Å", "energy_meV_per_magnetic_atom": 23}, {"order": "spins opposed in none of the Co2–Co2 pairs at 2.63 Å, all of the Co1–Co2 pairs at 3.88 Å and none at 3.92 Å", "energy_meV_per_magnetic_atom": 43}, {"order": "spins opposed in all of the Co2–Co2 pairs at 2.63 Å, all of the Co1–Co2 pairs at 3.88 Å and none at 3.92 Å", "energy_meV_per_magnetic_atom": 50}]}, "structure": {"cell": {"a": 13.896, "b": 3.846, "c": 5.447, "beta": 101.18}, "sites": [["Co", "2a", 0, 0, 0], ["Co", "4i", 0.2031, 0, 0.5986], ["Pt", "2c", 0, 0, 0.5], ["Pt", "4i", 0.2014, 0, 0.1074], ["Pt", "4i", 0.3964, 0, 0.6944], ["Pt", "4i", 0.4009, 0, 0.1987]], "relaxed_in": "r²SCAN", "starting_structure": "a calculated one from the Alexandria database"}, "ground_state": {"method": "r²SCAN", "program": "dft", "energy_above_hull_meV_per_atom": 20}, "notes_on_the_results": {"notes": ["By their coarse meshes of k-points, the list's energies can be several meV off.", "The polarisation is averaged over about 0.1 eV, and is negative since it favours the minority spin.", "This is the lowest state found from 16 collinear starts. The list's distances and energies, per Co, are from rougher runs with fewer k-points, on the structure relaxed from parallel spins. With the two compared states relaxed and with the full k-points, the best other state of short period (spins opposed in none of the Co2–Co2 pairs at 2.63 Å, all of Co1–Co2 at 3.88 Å and none at 3.92 Å) lies 38 meV per Co higher. An order that turns over less often, as with two layers up and two down, or unevenly, as with one spin in four, lies closer to parallel spins, at +21 meV per Co with the full k-points, but isn't counted as the best other state. The list leaves out further states, from +45 up.", "In its magnetic order, a distortion shifts atoms by up to 0.01 Å, which is averaged out in the structure that is given.", "The search for the ground state has two passes, and its times and messages cover both. That descent is used where it ends clearly lower. The competing phases had no such descent, so a magnetic one may have a lower state too, which would raise the crystal against it. Other runs, those with parallel spins too, may have ended in higher fillings of the orbitals with no warning, so the differences between the magnetic orders can be off either way.", "The filling of the orbitals can lower the symmetry, and so split sites and k-points that would be equivalent. The space group, polarity and names of k-points here are those of the structure with any slight distortion averaged out. To within 0.01 Å, the relaxed atoms themselves have the space group P-1."]}}